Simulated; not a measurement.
{"material": "amorphous Ga₀.₇Y₀.₃O₁.₅ on GaN", "family": "amorphous insulators on GaN and silicon carbide", "design": {"channel": "GaN", "host": "Ga", "guest": "Y", "share": 0.3, "nitrogen": 0}, "what": "one periodic stack of amorphous Ga₀.₇Y₀.₃O₁.₅ and GaN(0001), with two interfaces", "formula": "Ga155Y15H18N120O84", "method": "Quenched from the melt with the learned potential PET-MAD, and partly relaxed in r²SCAN with the channel's inner planes held. The barriers use this stack's line-up, HSE06 edges for the channel, and dielectric-dependent PBE0 edges for the vibrating glass. The channel is two mirrored halves, whose backs are capped with hydrogen and face each other across a gap.", "check_against_measurements": {"summary": "Barriers for holes were compared with 18 photoemission values from three groups, mostly of simple oxides on GaN. A change of insulator within one group's values was 0.63 eV off, against 1.03 eV for predicting no change, but among the metal oxides alone it was hardly better than predicting no change. Barriers for electrons failed the same check (1.6 eV off, no better than no change), and oxynitrides, the interface's own dipole and the other properties are unchecked.", "properties": {"barrier for holes": {"bar": "missed, with an error in a change of 0.63 eV, where 0.5 was allowed and predicting no change gives 1.03", "least_change_taken_as_resolved": "0.65 eV"}}, "failed": {"barrier for electrons": "an error in a change of 1.63 eV, against a bar of 0.50 and 1.60 for predicting no change"}}, "known_limit": "Against 12 measured cases on GaN and SiC, ten of this method's conduction edges were within about 0.8 eV, as often high as low. MgO's was about 3 eV too low, and that of an oxide of Al and Ti 1.5 eV too high. So a change in the barrier for electrons between insulators was no better than predicting none.", "caveats": ["By our own rule, a cell is partly crystallised if its cations' strongest Bragg peak is over half a perfect crystal's. Glassy ones have 0.15 to 0.4 of it, and some lie between.", "The hybrid's gaps of these glasses can miss those of real films by about 2 eV either way. Silica's is 9.9 eV against a measured 8.9 (Afanas'ev and Stesmans, 2000), and MgO's barriers on GaN are 2.3 eV for holes and 0.1 for electrons, against a measured 1.2 and 2.8 (Supardan and colleagues, 2019)."], "against_photoemission": "This very pair wasn't compared. In the check's Ga₂O₃ on GaN, the insulator's conduction edge over the channel's valence edge is 0.38 eV below one group's measured value, and the barrier for holes is within 0.1 eV of one group's measured value. This design may miss by another amount.", "quench_ps": 13.8, "partly_crystallised": false, "strongest_bragg_peak_of_the_cations": 0.238, "barriers_ev": {"electrons": 0.82, "holes": 1.236}, "r2scan_gap_at_one_k_point_ev": 2.335, "largest_force_left_ev_angstrom": 0.096, "structure_from_learned_potential": {"lattice_angstrom": [[9.567, 5.524, 0.0], [-9.567, 5.524, 0.0], [0.0, 0.0, 47.39]], "sites_fractional": [["Ga", 0.0002, 0.5068, 0.5931], ["Ga", 0.1651, 0.8373, 0.592], ["Ga", 0.9989, 0.0024, 0.5922], ["Ga", 0.1662, 0.337, 0.5919], ["Ga", 0.3325, 0.6681, 0.5892], ["Ga", 0.3316, 0.1658, 0.5941], ["Ga", 0.4986, 0.4967, 0.5922], ["Ga", 0.6673, 0.8322, 0.5904], ["Ga", 0.4975, 0.9952, 0.5906], ["Ga", 0.6617, 0.3308, 0.5912], ["Ga", 0.8344, 0.6694, 0.5938], ["Ga", 0.8351, 0.166, 0.5902], ["N", 0.1656, 0.6704, 0.5779], ["N", 0.3341, 0.0021, 0.579], ["N", 0.1681, 0.1703, 0.5792], ["N", 0.3334, 0.5002, 0.5784], ["N", 0.5, 0.8323, 0.5771], ["N", 0.4957, 0.3293, 0.5782], ["N", 0.6666, 0.6633, 0.5786], ["N", 0.8333, 0.9993, 0.5776], ["N", 0.6657, 0.1648, 0.5784], ["N", 0.8309, 0.4997, 0.5798], ["N", 0.9969, 0.8352, 0.5783], ["N", 0.9996, 0.3386, 0.5787], ["Ga", 0.166, 0.6673, 0.537], ["Ga", 0.3332, 0.0006, 0.5375], ["Ga", 0.1673, 0.1671, 0.5378], ["Ga", 0.3336, 0.4995, 0.5372], ["Ga", 0.5004, 0.8335, 0.5364], ["Ga", 0.4988, 0.3323, 0.5374], ["Ga", 0.6671, 0.6657, 0.5375], ["Ga", 0.8337, 0.9997, 0.5368], ["Ga", 0.6666, 0.1664, 0.5371], ["Ga", 0.8334, 0.5004, 0.5379], ["Ga", 0.9991, 0.8334, 0.5375], ["Ga", 0.0003, 0.3347, 0.5374], ["N", 0.0, 0.5, 0.5237], ["N", 0.1667, 0.8333, 0.5237], ["N", 0.0, 0.0, 0.5237], ["N", 0.1667, 0.3333, 0.5237], ["N", 0.3333, 0.6667, 0.5237], ["N", 0.3333, 0.1667, 0.5237], ["N", 0.5, 0.5, 0.5237], ["N", 0.6667, 0.8333, 0.5237], ["N", 0.5, 0.0, 0.5237], ["N", 0.6667, 0.3333, 0.5237], ["N", 0.8333, 0.6667, 0.5237], ["N", 0.8333, 0.1667, 0.5237], ["Ga", 0.0, 0.5, 0.4824], ["Ga", 0.1667, 0.8333, 0.4824], ["Ga", 0.0, 0.0, 0.4824], ["Ga", 0.1667, 0.3333, 0.4824], ["Ga", 0.3333, 0.6667, 0.4824], ["Ga", 0.3333, 0.1667, 0.4824], ["Ga", 0.5, 0.5, 0.4824], ["Ga", 0.6667, 0.8333, 0.4824], ["Ga", 0.5, 0.0, 0.4824], ["Ga", 0.6667, 0.3333, 0.4824], ["Ga", 0.8333, 0.6667, 0.4824], ["Ga", 0.8333, 0.1667, 0.4824], ["N", 0.1667, 0.6667, 0.4689], ["N", 0.3333, 1.0, 0.4689], ["N", 0.1667, 0.1667, 0.4689], ["N", 0.3333, 0.5, 0.4689], ["N", 0.5, 0.8333, 0.4689], ["N", 0.5, 0.3333, 0.4689], ["N", 0.6667, 0.6667, 0.4689], ["N", 0.8333, 1.0, 0.4689], ["N", 0.6667, 0.1667, 0.4689], ["N", 0.8333, 0.5, 0.4689], ["N", 0.0, 0.8333, 0.4689], ["N", 1.0, 0.3333, 0.4689], ["Ga", 0.1667, 0.6667, 0.4276], ["Ga", 0.3333, 1.0, 0.4276], ["Ga", 0.1667, 0.1667, 0.4276], ["Ga", 0.3333, 0.5, 0.4276], ["Ga", 0.5, 0.8333, 0.4276], ["Ga", 0.5, 0.3333, 0.4276], ["Ga", 0.6667, 0.6667, 0.4276], ["Ga", 0.8333, 1.0, 0.4276], ["Ga", 0.6667, 0.1667, 0.4276], ["Ga", 0.8333, 0.5, 0.4276], ["Ga", 0.0, 0.8333, 0.4276], ["Ga", 1.0, 0.3333, 0.4276], ["N", 0.0, 0.5, 0.4141], ["N", 0.1667, 0.8333, 0.4141], ["N", 0.0, 0.0, 0.4141], ["N", 0.1667, 0.3333, 0.4141], ["N", 0.3333, 0.6667, 0.4141], ["N", 0.3333, 0.1667, 0.4141], ["N", 0.5, 0.5, 0.4141], ["N", 0.6667, 0.8333, 0.4141], ["N", 0.5, 0.0, 0.4141], ["N", 0.6667, 0.3333, 0.4141], ["N", 0.8333, 0.6667, 0.4141], ["N", 0.8333, 0.1667, 0.4141], ["Ga", 0.0, 0.5, 0.3728], ["Ga", 0.1667, 0.8333, 0.3728], ["Ga", 0.0, 0.0, 0.3728], ["Ga", 0.1667, 0.3333, 0.3728], ["Ga", 0.3333, 0.6667, 0.3728], ["Ga", 0.3333, 0.1667, 0.3728], ["Ga", 0.5, 0.5, 0.3728], ["Ga", 0.6667, 0.8333, 0.3728], ["Ga", 0.5, 0.0, 0.3728], ["Ga", 0.6667, 0.3333, 0.3728], ["Ga", 0.8333, 0.6667, 0.3728], ["Ga", 0.8333, 0.1667, 0.3728], ["N", 0.1667, 0.6667, 0.3593], ["N", 0.3333, 1.0, 0.3593], ["N", 0.1667, 0.1667, 0.3593], ["N", 0.3333, 0.5, 0.3593], ["N", 0.5, 0.8333, 0.3593], ["N", 0.5, 0.3333, 0.3593], ["N", 0.6667, 0.6667, 0.3593], ["N", 0.8333, 1.0, 0.3593], ["N", 0.6667, 0.1667, 0.3593], ["N", 0.8333, 0.5, 0.3593], ["N", 0.0, 0.8333, 0.3593], ["N", 1.0, 0.3333, 0.3593], ["H", 0.3333, 1.0, 0.3378], ["H", 0.1667, 0.1667, 0.3378], ["H", 0.3333, 0.5, 0.3378], ["H", 0.5, 0.8333, 0.3378], ["H", 0.6667, 0.6667, 0.3378], ["H", 0.6667, 0.1667, 0.3378], ["H", 0.8333, 0.5, 0.3378], ["H", 0.0, 0.8333, 0.3378], ["H", 1.0, 0.3333, 0.3378], ["Ga", 0.0001, 0.491, 0.9991], ["Ga", 0.1667, 0.8312, 0.9998], ["Ga", 0.0019, 0.9954, 0.0026], ["Ga", 0.1678, 0.3292, 0.9995], ["Ga", 0.3392, 0.6682, 0.0003], ["Ga", 0.3357, 0.1679, 0.9989], ["Ga", 0.5043, 0.5008, 0.9991], ["Ga", 0.6723, 0.8271, 0.0011], ["Ga", 0.504, 0.0012, 0.0006], ["Ga", 0.6635, 0.3304, 0.9983], ["Ga", 0.8369, 0.6651, 0.0009], ["Ga", 0.8359, 0.1651, 0.9991], ["N", 0.1677, 0.6621, 0.0127], ["N", 0.3357, 0.0001, 0.0124], ["N", 0.1696, 0.1652, 0.0141], ["N", 0.3354, 0.4985, 0.0122], ["N", 0.5055, 0.8342, 0.0137], ["N", 0.5011, 0.333, 0.0131], ["N", 0.6689, 0.6617, 0.0147], ["N", 0.8342, 0.9989, 0.0133], ["N", 0.6706, 0.1682, 0.013], ["N", 0.8338, 0.4943, 0.0121], ["N", 0.0019, 0.8292, 0.0152], ["N", 0.0015, 0.3278, 0.0137], ["Ga", 0.1665, 0.6659, 0.0542], ["Ga", 0.3334, 0.0003, 0.0543], ["Ga", 0.1677, 0.1671, 0.0549], ["Ga", 0.3338, 0.4996, 0.0542], ["Ga", 0.5007, 0.8335, 0.0548], ["Ga", 0.5004, 0.3334, 0.0543], ["Ga", 0.6668, 0.6657, 0.0552], ["Ga", 0.8332, 0.0004, 0.0548], ["Ga", 0.6677, 0.1675, 0.0544], ["Ga", 0.8332, 0.4987, 0.0541], ["Ga", 0.0003, 0.8324, 0.0555], ["Ga", 0.0002, 0.3325, 0.0546], ["N", 0.0, 0.5, 0.0683], ["N", 0.1667, 0.8333, 0.0683], ["N", 0.0, 0.0, 0.0683], ["N", 0.1667, 0.3333, 0.0683], ["N", 0.3333, 0.6667, 0.0683], ["N", 0.3333, 0.1667, 0.0683], ["N", 0.5, 0.5, 0.0683], ["N", 0.6667, 0.8333, 0.0683], ["N", 0.5, 0.0, 0.0683], ["N", 0.6667, 0.3333, 0.0683], ["N", 0.8333, 0.6667, 0.0683], ["N", 0.8333, 0.1667, 0.0683], ["Ga", 0.0, 0.5, 0.1096], ["Ga", 0.1667, 0.8333, 0.1096], ["Ga", 0.0, 0.0, 0.1096], ["Ga", 0.1667, 0.3333, 0.1096], ["Ga", 0.3333, 0.6667, 0.1096], ["Ga", 0.3333, 0.1667, 0.1096], ["Ga", 0.5, 0.5, 0.1096], ["Ga", 0.6667, 0.8333, 0.1096], ["Ga", 0.5, 0.0, 0.1096], ["Ga", 0.6667, 0.3333, 0.1096], ["Ga", 0.8333, 0.6667, 0.1096], ["Ga", 0.8333, 0.1667, 0.1096], ["N", 0.1667, 0.6667, 0.1231], ["N", 0.3333, 1.0, 0.1231], ["N", 0.1667, 0.1667, 0.1231], ["N", 0.3333, 0.5, 0.1231], ["N", 0.5, 0.8333, 0.1231], ["N", 0.5, 0.3333, 0.1231], ["N", 0.6667, 0.6667, 0.1231], ["N", 0.8333, 1.0, 0.1231], ["N", 0.6667, 0.1667, 0.1231], ["N", 0.8333, 0.5, 0.1231], ["N", 0.0, 0.8333, 0.1231], ["N", 1.0, 0.3333, 0.1231], ["Ga", 0.1667, 0.6667, 0.1644], ["Ga", 0.3333, 1.0, 0.1644], ["Ga", 0.1667, 0.1667, 0.1644], ["Ga", 0.3333, 0.5, 0.1644], ["Ga", 0.5, 0.8333, 0.1644], ["Ga", 0.5, 0.3333, 0.1644], ["Ga", 0.6667, 0.6667, 0.1644], ["Ga", 0.8333, 1.0, 0.1644], ["Ga", 0.6667, 0.1667, 0.1644], ["Ga", 0.8333, 0.5, 0.1644], ["Ga", 0.0, 0.8333, 0.1644], ["Ga", 1.0, 0.3333, 0.1644], ["N", 0.0, 0.5, 0.1779], ["N", 0.1667, 0.8333, 0.1779], ["N", 0.0, 0.0, 0.1779], ["N", 0.1667, 0.3333, 0.1779], ["N", 0.3333, 0.6667, 0.1779], ["N", 0.3333, 0.1667, 0.1779], ["N", 0.5, 0.5, 0.1779], ["N", 0.6667, 0.8333, 0.1779], ["N", 0.5, 0.0, 0.1779], ["N", 0.6667, 0.3333, 0.1779], ["N", 0.8333, 0.6667, 0.1779], ["N", 0.8333, 0.1667, 0.1779], ["Ga", 0.0, 0.5, 0.2192], ["Ga", 0.1667, 0.8333, 0.2192], ["Ga", 0.0, 0.0, 0.2192], ["Ga", 0.1667, 0.3333, 0.2192], ["Ga", 0.3333, 0.6667, 0.2192], ["Ga", 0.3333, 0.1667, 0.2192], ["Ga", 0.5, 0.5, 0.2192], ["Ga", 0.6667, 0.8333, 0.2192], ["Ga", 0.5, 0.0, 0.2192], ["Ga", 0.6667, 0.3333, 0.2192], ["Ga", 0.8333, 0.6667, 0.2192], ["Ga", 0.8333, 0.1667, 0.2192], ["N", 0.1667, 0.6667, 0.2327], ["N", 0.3333, 1.0, 0.2327], ["N", 0.1667, 0.1667, 0.2327], ["N", 0.3333, 0.5, 0.2327], ["N", 0.5, 0.8333, 0.2327], ["N", 0.5, 0.3333, 0.2327], ["N", 0.6667, 0.6667, 0.2327], ["N", 0.8333, 1.0, 0.2327], ["N", 0.6667, 0.1667, 0.2327], ["N", 0.8333, 0.5, 0.2327], ["N", 0.0, 0.8333, 0.2327], ["N", 1.0, 0.3333, 0.2327], ["H", 0.3333, 1.0, 0.2542], ["H", 0.1667, 0.1667, 0.2542], ["H", 0.3333, 0.5, 0.2542], ["H", 0.5, 0.8333, 0.2542], ["H", 0.6667, 0.6667, 0.2542], ["H", 0.6667, 0.1667, 0.2542], ["H", 0.8333, 0.5, 0.2542], ["H", 0.0, 0.8333, 0.2542], ["H", 1.0, 0.3333, 0.2542], ["Ga", 0.6025, 0.2903, 0.7544], ["Y", 0.8126, 0.7981, 0.8619], ["Ga", 0.1877, 0.5556, 0.8762], ["O", 0.5586, 0.2883, 0.8446], ["O", 0.9453, 0.2837, 0.6753], ["O", 0.0133, 0.8337, 0.7928], ["O", 0.5842, 0.1307, 0.7364], ["O", 0.527, 0.8025, 0.7373], ["O", 0.6566, 0.3584, 0.7901], ["O", 0.5344, 0.005, 0.9613], ["O", 0.6179, 0.6809, 0.8835], ["O", 0.5024, 0.4732, 0.6304], ["O", 0.8992, 0.9933, 0.7625], ["Ga", 0.9991, 0.8294, 0.9421], ["Ga", 0.1482, 0.4107, 0.7725], ["Ga", 0.8248, 0.9798, 0.9157], ["Ga", 0.0537, 0.609, 0.831], ["O", 0.0228, 0.1882, 0.8459], ["O", 0.9782, 0.3087, 0.7933], ["O", 0.1748, 0.1135, 0.7972], ["Y", 0.5241, 0.8046, 0.8738], ["O", 0.79, 0.0447, 0.7174], ["Ga", 0.9675, 0.3074, 0.8321], ["Y", 0.1932, 0.1539, 0.8826], ["Ga", 0.1497, 0.1358, 0.945], ["O", 0.7978, 0.0026, 0.8772], ["O", 0.6566, 0.4891, 0.9162], ["O", 0.5165, 0.9801, 0.6304], ["Ga", 0.4739, 0.0838, 0.7008], ["O", 0.5087, 0.7283, 0.6771], ["O", 0.0787, 0.8657, 0.6786], ["O", 0.1492, 0.2998, 0.9606], ["O", 0.687, 0.4596, 0.733], ["O", 0.3572, 0.0538, 0.8169], ["Ga", 0.1758, 0.5286, 0.6457], ["Ga", 0.0136, 0.1928, 0.651], ["Y", 0.863, 0.164, 0.7584], ["O", 0.0104, 0.0376, 0.6305], ["O", 0.5613, 0.0174, 0.8593], ["O", 0.6058, 0.4475, 0.6775], ["O", 0.1184, 0.4837, 0.8377], ["Ga", 0.996, 0.4493, 0.696], ["O", 0.0113, 0.4648, 0.9606], ["O", 0.6626, 0.7994, 0.9622], ["O", 0.3607, 0.8993, 0.702], ["O", 0.0322, 0.5553, 0.632], ["Ga", 0.2893, 0.7347, 0.7851], ["O", 0.1482, 0.8142, 0.9616], ["O", 0.6476, 0.8098, 0.6285], ["O", 0.0964, 0.2826, 0.7444], ["O", 0.6269, 0.2866, 0.6298], ["Ga", 0.1651, 0.9271, 0.8181], ["Y", 0.7391, 0.841, 0.7324], ["O", 0.1461, 0.3581, 0.6311], ["O", 0.0045, 0.1494, 0.9186], ["O", 0.7394, 0.2363, 0.9072], ["O", 0.8301, 0.1584, 0.6294], ["O", 0.2135, 0.5867, 0.7589], ["O", 0.3616, 0.7003, 0.961], ["O", 0.3326, 0.6735, 0.6287], ["O", 0.837, 0.8174, 0.9173], ["O", 0.4314, 0.7133, 0.8018], ["Ga", 0.7944, 0.1864, 0.6995], ["O", 0.8922, 0.5323, 0.8117], ["O", 0.4116, 0.2073, 0.6937], ["O", 0.2974, 0.7327, 0.8963], ["O", 0.0061, 0.6928, 0.9171], ["O", 0.4324, 0.2835, 0.7509], ["Y", 0.8531, 0.4912, 0.8982], ["Ga", 0.5319, 0.8424, 0.9488], ["Ga", 0.3951, 0.5542, 0.8224], ["Y", 0.2175, 0.2192, 0.7185], ["O", 0.3323, 0.1955, 0.96], ["O", 0.3323, 0.0583, 0.8787], ["Ga", 0.4903, 0.3169, 0.6504], ["Y", 0.3677, 0.6386, 0.7129], ["Y", 0.1672, 0.6491, 0.9384], ["O", 0.6775, 0.8225, 0.8331], ["O", 0.6379, 0.1456, 0.6794], ["O", 0.0733, 0.4488, 0.9077], ["Ga", 0.4545, 0.0963, 0.8505], ["O", 0.834, 0.1792, 0.9588], ["O", 0.8755, 0.3409, 0.7244], ["O", 0.5289, 0.5087, 0.9601], ["O", 0.1226, 0.1537, 0.6764], ["O", 0.8447, 0.6761, 0.6331], ["O", 0.6937, 0.7241, 0.7736], ["Ga", 0.8286, 0.5996, 0.7107], ["O", 0.309, 0.2747, 0.8456], ["O", 0.6247, 0.2967, 0.9589], ["Ga", 0.6692, 0.1524, 0.6415], ["Y", 0.82, 0.6258, 0.7786], ["O", 0.386, 0.4525, 0.7132], ["Ga", 0.0111, 0.7112, 0.6516], ["Ga", 0.0529, 0.9871, 0.7707], ["O", 0.3264, 0.1632, 0.6343], ["Ga", 0.4978, 0.8136, 0.6454], ["O", 0.2669, 0.3995, 0.7994], ["Ga", 0.0108, 0.3099, 0.9389], ["Ga", 0.6722, 0.1706, 0.9434], ["Ga", 0.5146, 0.9485, 0.7527], ["Ga", 0.1624, 0.2341, 0.8216], ["O", 0.8155, 0.2932, 0.8506], ["O", 0.1491, 0.0141, 0.7377], ["O", 0.9461, 0.5817, 0.6854], ["O", 0.3602, 0.5764, 0.8604], ["O", 0.7591, 0.7115, 0.7], ["Ga", 0.6931, 0.6528, 0.9397], ["O", 0.3698, 0.3146, 0.9072], ["O", 0.1989, 0.7637, 0.8155], ["Y", 0.4299, 0.2876, 0.8038], ["O", 0.0665, 0.9063, 0.8526], ["Y", 0.6574, 0.654, 0.6581], ["Y", 0.5223, 0.4601, 0.872], ["Y", 0.1692, 0.8475, 0.8872], ["Ga", 0.7382, 0.4048, 0.8328], ["Ga", 0.7331, 0.1312, 0.8755], ["O", 0.0107, 0.9841, 0.9644], ["O", 0.0508, 0.6254, 0.8689], ["O", 0.6251, 0.9216, 0.9163], ["Ga", 0.6333, 0.8227, 0.7964], ["O", 0.53, 0.5053, 0.823], ["O", 0.3292, 0.878, 0.7609], ["Ga", 0.5158, 0.396, 0.7126], ["O", 0.1282, 0.9899, 0.9169], ["O", 0.7625, 0.5422, 0.8611], ["O", 0.655, 0.9888, 0.7795], ["O", 0.1795, 0.5491, 0.6845], ["O", 0.9477, 0.6911, 0.7405], ["Y", 0.157, 0.8412, 0.721], ["Ga", 0.4893, 0.3478, 0.9389], ["O", 0.1503, 0.8619, 0.6296], ["O", 0.8429, 0.68, 0.9625], ["Ga", 0.1468, 0.0196, 0.653]]}, "structure_after_r2scan": {"lattice_angstrom": [[9.567, 5.524, 0.0], [-9.567, 5.524, 0.0], [0.0, 0.0, 47.39]], "sites_fractional": [["Ga", 0.9999, 0.5069, 0.5931], ["Ga", 0.1648, 0.8378, 0.5924], ["Ga", 0.9985, 0.0028, 0.5929], ["Ga", 0.1655, 0.3369, 0.5926], ["Ga", 0.3324, 0.6692, 0.5895], ["Ga", 0.3307, 0.1655, 0.5939], ["Ga", 0.4991, 0.4992, 0.5913], ["Ga", 0.667, 0.833, 0.591], ["Ga", 0.4986, 0.9967, 0.5916], ["Ga", 0.6629, 0.3302, 0.5912], ["Ga", 0.8336, 0.6699, 0.5938], ["Ga", 0.8342, 0.1668, 0.5914], ["N", 0.1655, 0.6713, 0.5781], ["N", 0.3345, 0.0022, 0.5793], ["N", 0.1674, 0.1706, 0.5794], ["N", 0.332, 0.5006, 0.5785], ["N", 0.5, 0.8336, 0.5775], ["N", 0.4963, 0.3299, 0.5784], ["N", 0.6672, 0.6656, 0.5784], ["N", 0.8332, 0.0006, 0.5782], ["N", 0.6656, 0.1645, 0.5784], ["N", 0.8308, 0.5004, 0.5798], ["N", 0.997, 0.8361, 0.5785], ["N", 0.9992, 0.3384, 0.5791], ["Ga", 0.166, 0.6675, 0.5372], ["Ga", 0.3334, 0.0005, 0.5377], ["Ga", 0.1671, 0.1673, 0.5379], ["Ga", 0.333, 0.4995, 0.5372], ["Ga", 0.5004, 0.8337, 0.5367], ["Ga", 0.4989, 0.3322, 0.5374], ["Ga", 0.6675, 0.6665, 0.5374], ["Ga", 0.8338, 0.0, 0.5373], ["Ga", 0.6666, 0.1662, 0.5372], ["Ga", 0.8333, 0.5006, 0.5379], ["Ga", 0.9991, 0.8337, 0.5376], ["Ga", 0.0001, 0.3345, 0.5377], ["N", 0.0, 0.5, 0.5237], ["N", 0.1667, 0.8333, 0.5237], ["N", 0.0, 0.0, 0.5237], ["N", 0.1667, 0.3333, 0.5237], ["N", 0.3333, 0.6667, 0.5237], ["N", 0.3333, 0.1667, 0.5237], ["N", 0.5, 0.5, 0.5237], ["N", 0.6667, 0.8333, 0.5237], ["N", 0.5, 0.0, 0.5237], ["N", 0.6667, 0.3333, 0.5237], ["N", 0.8333, 0.6667, 0.5237], ["N", 0.8333, 0.1667, 0.5237], ["Ga", 0.0, 0.5, 0.4824], ["Ga", 0.1667, 0.8333, 0.4824], ["Ga", 0.0, 0.0, 0.4824], ["Ga", 0.1667, 0.3333, 0.4824], ["Ga", 0.3333, 0.6667, 0.4824], ["Ga", 0.3333, 0.1667, 0.4824], ["Ga", 0.5, 0.5, 0.4824], ["Ga", 0.6667, 0.8333, 0.4824], ["Ga", 0.5, 0.0, 0.4824], ["Ga", 0.6667, 0.3333, 0.4824], ["Ga", 0.8333, 0.6667, 0.4824], ["Ga", 0.8333, 0.1667, 0.4824], ["N", 0.1667, 0.6667, 0.4689], ["N", 0.3333, 1.0, 0.4689], ["N", 0.1667, 0.1667, 0.4689], ["N", 0.3333, 0.5, 0.4689], ["N", 0.5, 0.8333, 0.4689], ["N", 0.5, 0.3333, 0.4689], ["N", 0.6667, 0.6667, 0.4689], ["N", 0.8333, 1.0, 0.4689], ["N", 0.6667, 0.1667, 0.4689], ["N", 0.8333, 0.5, 0.4689], ["N", 0.0, 0.8333, 0.4689], ["N", 1.0, 0.3333, 0.4689], ["Ga", 0.1667, 0.6667, 0.4276], ["Ga", 0.3333, 1.0, 0.4276], ["Ga", 0.1667, 0.1667, 0.4276], ["Ga", 0.3333, 0.5, 0.4276], ["Ga", 0.5, 0.8333, 0.4276], ["Ga", 0.5, 0.3333, 0.4276], ["Ga", 0.6667, 0.6667, 0.4276], ["Ga", 0.8333, 1.0, 0.4276], ["Ga", 0.6667, 0.1667, 0.4276], ["Ga", 0.8333, 0.5, 0.4276], ["Ga", 0.0, 0.8333, 0.4276], ["Ga", 1.0, 0.3333, 0.4276], ["N", 0.0, 0.5, 0.4141], ["N", 0.1667, 0.8333, 0.4141], ["N", 0.0, 0.0, 0.4141], ["N", 0.1667, 0.3333, 0.4141], ["N", 0.3333, 0.6667, 0.4141], ["N", 0.3333, 0.1667, 0.4141], ["N", 0.5, 0.5, 0.4141], ["N", 0.6667, 0.8333, 0.4141], ["N", 0.5, 0.0, 0.4141], ["N", 0.6667, 0.3333, 0.4141], ["N", 0.8333, 0.6667, 0.4141], ["N", 0.8333, 0.1667, 0.4141], ["Ga", 0.0, 0.5, 0.3728], ["Ga", 0.1667, 0.8333, 0.3728], ["Ga", 0.0, 0.0, 0.3728], ["Ga", 0.1667, 0.3333, 0.3728], ["Ga", 0.3333, 0.6667, 0.3728], ["Ga", 0.3333, 0.1667, 0.3728], ["Ga", 0.5, 0.5, 0.3728], ["Ga", 0.6667, 0.8333, 0.3728], ["Ga", 0.5, 0.0, 0.3728], ["Ga", 0.6667, 0.3333, 0.3728], ["Ga", 0.8333, 0.6667, 0.3728], ["Ga", 0.8333, 0.1667, 0.3728], ["N", 0.1667, 0.6667, 0.3593], ["N", 0.3333, 1.0, 0.3593], ["N", 0.1667, 0.1667, 0.3593], ["N", 0.3333, 0.5, 0.3593], ["N", 0.5, 0.8333, 0.3593], ["N", 0.5, 0.3333, 0.3593], ["N", 0.6667, 0.6667, 0.3593], ["N", 0.8333, 1.0, 0.3593], ["N", 0.6667, 0.1667, 0.3593], ["N", 0.8333, 0.5, 0.3593], ["N", 0.0, 0.8333, 0.3593], ["N", 1.0, 0.3333, 0.3593], ["H", 0.3333, 1.0, 0.3378], ["H", 0.1667, 0.1667, 0.3378], ["H", 0.3333, 0.5, 0.3378], ["H", 0.5, 0.8333, 0.3378], ["H", 0.6667, 0.6667, 0.3378], ["H", 0.6667, 0.1667, 0.3378], ["H", 0.8333, 0.5, 0.3378], ["H", 0.0, 0.8333, 0.3378], ["H", 1.0, 0.3333, 0.3378], ["Ga", 1.0, 0.4931, 0.9999], ["Ga", 0.1647, 0.8319, 0.0003], ["Ga", 0.9997, 0.9959, 0.0032], ["Ga", 0.1667, 0.3306, 0.0003], ["Ga", 0.339, 0.6705, 0.9998], ["Ga", 0.3345, 0.1693, 0.9992], ["Ga", 0.5033, 0.5026, 0.9987], ["Ga", 0.6705, 0.8282, 0.0002], ["Ga", 0.5032, 0.0027, 0.0005], ["Ga", 0.6626, 0.3315, 0.9982], ["Ga", 0.8341, 0.6664, 0.9999], ["Ga", 0.8349, 0.167, 0.9991], ["N", 0.1682, 0.6641, 0.013], ["N", 0.3349, 0.0012, 0.0125], ["N", 0.1684, 0.1658, 0.0144], ["N", 0.335, 0.5007, 0.0122], ["N", 0.5051, 0.8359, 0.0135], ["N", 0.5007, 0.3348, 0.0131], ["N", 0.6676, 0.6639, 0.0144], ["N", 0.8319, 0.9998, 0.0132], ["N", 0.6697, 0.1697, 0.0131], ["N", 0.8327, 0.4965, 0.0118], ["N", 0.9991, 0.8289, 0.0152], ["N", 0.0, 0.3286, 0.0142], ["Ga", 0.1669, 0.6662, 0.0543], ["Ga", 0.3334, 0.0005, 0.0542], ["Ga", 0.1676, 0.1671, 0.0551], ["Ga", 0.3339, 0.5002, 0.0541], ["Ga", 0.5008, 0.8337, 0.0547], ["Ga", 0.5003, 0.3338, 0.0543], ["Ga", 0.6667, 0.6661, 0.0549], ["Ga", 0.8325, 0.0003, 0.0547], ["Ga", 0.6676, 0.1678, 0.0544], ["Ga", 0.8329, 0.4994, 0.0539], ["Ga", 0.9997, 0.832, 0.0555], ["Ga", 0.9999, 0.3325, 0.0549], ["N", 0.0, 0.5, 0.0683], ["N", 0.1667, 0.8333, 0.0683], ["N", 0.0, 0.0, 0.0683], ["N", 0.1667, 0.3333, 0.0683], ["N", 0.3333, 0.6667, 0.0683], ["N", 0.3333, 0.1667, 0.0683], ["N", 0.5, 0.5, 0.0683], ["N", 0.6667, 0.8333, 0.0683], ["N", 0.5, 0.0, 0.0683], ["N", 0.6667, 0.3333, 0.0683], ["N", 0.8333, 0.6667, 0.0683], ["N", 0.8333, 0.1667, 0.0683], ["Ga", 0.0, 0.5, 0.1096], ["Ga", 0.1667, 0.8333, 0.1096], ["Ga", 0.0, 0.0, 0.1096], ["Ga", 0.1667, 0.3333, 0.1096], ["Ga", 0.3333, 0.6667, 0.1096], ["Ga", 0.3333, 0.1667, 0.1096], ["Ga", 0.5, 0.5, 0.1096], ["Ga", 0.6667, 0.8333, 0.1096], ["Ga", 0.5, 0.0, 0.1096], ["Ga", 0.6667, 0.3333, 0.1096], ["Ga", 0.8333, 0.6667, 0.1096], ["Ga", 0.8333, 0.1667, 0.1096], ["N", 0.1667, 0.6667, 0.1231], ["N", 0.3333, 1.0, 0.1231], ["N", 0.1667, 0.1667, 0.1231], ["N", 0.3333, 0.5, 0.1231], ["N", 0.5, 0.8333, 0.1231], ["N", 0.5, 0.3333, 0.1231], ["N", 0.6667, 0.6667, 0.1231], ["N", 0.8333, 1.0, 0.1231], ["N", 0.6667, 0.1667, 0.1231], ["N", 0.8333, 0.5, 0.1231], ["N", 0.0, 0.8333, 0.1231], ["N", 1.0, 0.3333, 0.1231], ["Ga", 0.1667, 0.6667, 0.1644], ["Ga", 0.3333, 1.0, 0.1644], ["Ga", 0.1667, 0.1667, 0.1644], ["Ga", 0.3333, 0.5, 0.1644], ["Ga", 0.5, 0.8333, 0.1644], ["Ga", 0.5, 0.3333, 0.1644], ["Ga", 0.6667, 0.6667, 0.1644], ["Ga", 0.8333, 1.0, 0.1644], ["Ga", 0.6667, 0.1667, 0.1644], ["Ga", 0.8333, 0.5, 0.1644], ["Ga", 0.0, 0.8333, 0.1644], ["Ga", 1.0, 0.3333, 0.1644], ["N", 0.0, 0.5, 0.1779], ["N", 0.1667, 0.8333, 0.1779], ["N", 0.0, 0.0, 0.1779], ["N", 0.1667, 0.3333, 0.1779], ["N", 0.3333, 0.6667, 0.1779], ["N", 0.3333, 0.1667, 0.1779], ["N", 0.5, 0.5, 0.1779], ["N", 0.6667, 0.8333, 0.1779], ["N", 0.5, 0.0, 0.1779], ["N", 0.6667, 0.3333, 0.1779], ["N", 0.8333, 0.6667, 0.1779], ["N", 0.8333, 0.1667, 0.1779], ["Ga", 0.0, 0.5, 0.2192], ["Ga", 0.1667, 0.8333, 0.2192], ["Ga", 0.0, 0.0, 0.2192], ["Ga", 0.1667, 0.3333, 0.2192], ["Ga", 0.3333, 0.6667, 0.2192], ["Ga", 0.3333, 0.1667, 0.2192], ["Ga", 0.5, 0.5, 0.2192], ["Ga", 0.6667, 0.8333, 0.2192], ["Ga", 0.5, 0.0, 0.2192], ["Ga", 0.6667, 0.3333, 0.2192], ["Ga", 0.8333, 0.6667, 0.2192], ["Ga", 0.8333, 0.1667, 0.2192], ["N", 0.1667, 0.6667, 0.2327], ["N", 0.3333, 1.0, 0.2327], ["N", 0.1667, 0.1667, 0.2327], ["N", 0.3333, 0.5, 0.2327], ["N", 0.5, 0.8333, 0.2327], ["N", 0.5, 0.3333, 0.2327], ["N", 0.6667, 0.6667, 0.2327], ["N", 0.8333, 1.0, 0.2327], ["N", 0.6667, 0.1667, 0.2327], ["N", 0.8333, 0.5, 0.2327], ["N", 0.0, 0.8333, 0.2327], ["N", 1.0, 0.3333, 0.2327], ["H", 0.3333, 1.0, 0.2542], ["H", 0.1667, 0.1667, 0.2542], ["H", 0.3333, 0.5, 0.2542], ["H", 0.5, 0.8333, 0.2542], ["H", 0.6667, 0.6667, 0.2542], ["H", 0.6667, 0.1667, 0.2542], ["H", 0.8333, 0.5, 0.2542], ["H", 0.0, 0.8333, 0.2542], ["H", 1.0, 0.3333, 0.2542], ["Ga", 0.5719, 0.282, 0.758], ["Y", 0.8064, 0.7925, 0.8646], ["Ga", 0.1728, 0.5481, 0.8776], ["O", 0.5368, 0.2891, 0.8491], ["O", 0.9437, 0.269, 0.6784], ["O", 0.005, 0.8126, 0.7933], ["O", 0.5721, 0.1275, 0.7411], ["O", 0.5131, 0.7914, 0.7394], ["O", 0.6351, 0.3606, 0.7936], ["O", 0.534, 0.0087, 0.9612], ["O", 0.6038, 0.6849, 0.8923], ["O", 0.5048, 0.4805, 0.6294], ["O", 0.8888, 0.9678, 0.7634], ["Ga", 0.9936, 0.8296, 0.9424], ["Ga", 0.1239, 0.411, 0.7692], ["Ga", 0.8287, 0.9914, 0.9148], ["Ga", 0.0452, 0.6064, 0.8313], ["O", 0.9266, 0.1525, 0.8171], ["O", 0.9487, 0.3608, 0.7849], ["O", 0.1531, 0.0871, 0.7986], ["Y", 0.5099, 0.7998, 0.8748], ["O", 0.7657, 0.0399, 0.7249], ["Ga", 0.9348, 0.3218, 0.823], ["Y", 0.1991, 0.149, 0.8858], ["Ga", 0.1458, 0.1365, 0.9465], ["O", 0.8179, 0.0258, 0.8763], ["O", 0.655, 0.4902, 0.9166], ["O", 0.5182, 0.9819, 0.6315], ["Ga", 0.475, 0.0809, 0.7044], ["O", 0.5077, 0.7272, 0.6779], ["O", 0.0766, 0.8605, 0.6792], ["O", 0.1465, 0.3007, 0.9618], ["O", 0.663, 0.4441, 0.734], ["O", 0.3458, 0.051, 0.8199], ["Ga", 0.1755, 0.5302, 0.6456], ["Ga", 0.0187, 0.1924, 0.653], ["Y", 0.8514, 0.1375, 0.7672], ["O", 0.0123, 0.039, 0.6314], ["O", 0.5601, 0.0179, 0.8601], ["O", 0.5959, 0.4399, 0.6758], ["O", 0.102, 0.4696, 0.8371], ["Ga", 0.9868, 0.446, 0.6939], ["O", 0.0141, 0.4672, 0.9618], ["O", 0.6576, 0.802, 0.9611], ["O", 0.3596, 0.8958, 0.7032], ["O", 0.0305, 0.5543, 0.6319], ["Ga", 0.2801, 0.7276, 0.7852], ["O", 0.1396, 0.811, 0.9624], ["O", 0.6466, 0.8106, 0.6291], ["O", 0.0752, 0.2595, 0.7469], ["O", 0.6294, 0.2864, 0.6299], ["Ga", 0.1537, 0.9205, 0.8192], ["Y", 0.7233, 0.8272, 0.735], ["O", 0.1463, 0.3582, 0.632], ["O", 0.0107, 0.1548, 0.9194], ["O", 0.7378, 0.2415, 0.9066], ["O", 0.8297, 0.163, 0.6304], ["O", 0.2111, 0.5901, 0.7561], ["O", 0.3604, 0.7065, 0.9605], ["O", 0.3327, 0.6749, 0.629], ["O", 0.8413, 0.8292, 0.916], ["O", 0.4053, 0.6897, 0.8044], ["Ga", 0.7942, 0.1859, 0.7046], ["O", 0.877, 0.5324, 0.815], ["O", 0.4064, 0.2004, 0.7004], ["O", 0.2885, 0.733, 0.897], ["O", 0.9969, 0.6891, 0.9174], ["O", 0.3995, 0.2659, 0.7587], ["Y", 0.8416, 0.4887, 0.8979], ["Ga", 0.5306, 0.8484, 0.9475], ["Ga", 0.3388, 0.5212, 0.8249], ["Y", 0.2136, 0.2099, 0.7226], ["O", 0.33, 0.1977, 0.9605], ["O", 0.3258, 0.0498, 0.8803], ["Ga", 0.4926, 0.3225, 0.6468], ["Y", 0.3601, 0.6338, 0.7134], ["Y", 0.1621, 0.6506, 0.939], ["O", 0.651, 0.7968, 0.8379], ["O", 0.6385, 0.1431, 0.6823], ["O", 0.0645, 0.4467, 0.9091], ["Ga", 0.4511, 0.0953, 0.8523], ["O", 0.8331, 0.1831, 0.9588], ["O", 0.8705, 0.3551, 0.7233], ["O", 0.5253, 0.5113, 0.9599], ["O", 0.1274, 0.1502, 0.678], ["O", 0.8417, 0.6774, 0.6331], ["O", 0.6781, 0.7054, 0.7767], ["Ga", 0.8161, 0.5822, 0.7118], ["O", 0.2334, 0.251, 0.8462], ["O", 0.6233, 0.2971, 0.9589], ["Ga", 0.6696, 0.1531, 0.6442], ["Y", 0.8117, 0.612, 0.7789], ["O", 0.3767, 0.4447, 0.7146], ["Ga", 0.0064, 0.7093, 0.6519], ["Ga", 0.0431, 0.9623, 0.7706], ["O", 0.3279, 0.165, 0.6342], ["Ga", 0.4971, 0.814, 0.6463], ["O", 0.2242, 0.3785, 0.7984], ["Ga", 0.0107, 0.3128, 0.9398], ["Ga", 0.6712, 0.1715, 0.9425], ["Ga", 0.5102, 0.9424, 0.7554], ["Ga", 0.1077, 0.2026, 0.818], ["O", 0.8017, 0.3002, 0.8495], ["O", 0.1409, 0.9976, 0.7379], ["O", 0.9304, 0.5744, 0.6837], ["O", 0.3407, 0.5662, 0.8637], ["O", 0.7421, 0.6941, 0.7023], ["Ga", 0.684, 0.66, 0.9368], ["O", 0.3722, 0.317, 0.908], ["O", 0.1938, 0.7588, 0.8167], ["Y", 0.3954, 0.275, 0.8065], ["O", 0.0505, 0.8937, 0.8536], ["Y", 0.6573, 0.6557, 0.6588], ["Y", 0.5116, 0.4713, 0.8746], ["Y", 0.1585, 0.8403, 0.8875], ["Ga", 0.7119, 0.4059, 0.8338], ["Ga", 0.7352, 0.1381, 0.8742], ["O", 0.0063, 0.9848, 0.9651], ["O", 0.0418, 0.6167, 0.8694], ["O", 0.6306, 0.9388, 0.9157], ["Ga", 0.6074, 0.791, 0.8003], ["O", 0.4816, 0.4828, 0.8272], ["O", 0.3241, 0.8765, 0.7629], ["Ga", 0.5084, 0.3936, 0.7102], ["O", 0.1279, 0.9865, 0.9189], ["O", 0.7469, 0.5535, 0.8619], ["O", 0.6371, 0.9623, 0.7838], ["O", 0.1729, 0.551, 0.6842], ["O", 0.9388, 0.6767, 0.7405], ["Y", 0.1528, 0.8282, 0.7213], ["Ga", 0.4909, 0.3504, 0.9397], ["O", 0.1479, 0.861, 0.63], ["O", 0.8322, 0.6851, 0.9615], ["Ga", 0.1464, 0.0172, 0.6543]]}, "definitions": "The barrier for holes is the channel's valence edge less the insulator's, and that for electrons is the insulator's conduction edge less the channel's. By our own rule, the glass's valence edge passes over one filled level for every 20 anions, which in oxides usually puts it 0.2 to 0.7 eV under the highest, and with nitrogen can put it further. Its conduction edge passes over up to as many empty levels that are spread over fewer than ten atoms.", "run_times": ["r²SCAN and HSE06 on the channel's crystal (4 atoms): 11 s on 16 vCPUs (Intel Xeon).", "melt, quench and vibrations of the glass with PET-MAD, 6 runs (115 atoms): 2,493 to 2,581 s each on 4 vCPUs (AMD EPYC).", "r²SCAN relaxation of the glass in the DFT code, 6 runs (115 atoms): 159 to 598 s each on 16 vCPUs (AMD EPYC, Intel Xeon).", "levels of the glass in the DFT code, once with HSE06 and twice with dielectric-dependent PBE0, 6 runs (115 atoms): 374 to 650 s each on 16 vCPUs (AMD EPYC).", "melt and quench of the insulator on the channel with PET-MAD, 10 runs (302 atoms): 751 to 1,780 s each on 16 vCPUs (AMD EPYC, Intel Xeon).", "r²SCAN relaxation of the stack in the DFT code, 10 runs (392 atoms): 358 to 1,134 s each on 16 vCPUs (AMD EPYC, Intel Xeon)."]}